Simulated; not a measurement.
{"formula": "Ga2GeSe", "space_group": "I-42d", "property": "band gap under pressure", "method": {"name": "r²SCAN, from cells of slightly less and more volume with the shape and atoms relaxed, at 0 K", "program": "dft", "known_error": "In our tests of r²SCAN on nine mostly stiff crystals without moments, the gap's dE/d ln V was on average 1.0 eV from the measured one and its dE/dP 7 meV per GPa, though a soft crystal's error per GPa can be many times that."}, "structure": {"cell": {"a": 5.728, "c": 11.581}, "sites": [["Ga", "8d", 0.2283, 0.25, 0.125], ["Ge", "4a", 0, 0, 0], ["Se", "4b", 0, 0, 0.5]], "relaxed_in": "r²SCAN", "starting_structure": "a calculated one from the Alexandria database"}, "values": {"gap_slope_with_pressure_meV_per_GPa": 109, "gap_slope_with_log_volume_eV": -6.48, "least_direct_gap_slope_with_log_volume_eV": -6.48, "hydrostatic_bulk_modulus_GPa": 59.7}, "ground_state": {"method": "r²SCAN", "program": "dft", "energy_above_hull_meV_per_atom": 0, "band_gap_eV": 0.84, "magnetic_order": "none"}, "notes_on_the_results": {"notes": ["With 2% less and more volume (steps of 0.02 in ln V), and the shape and atoms relaxed, the pressure changes by +1.25 and −1.14 GPa, which is a bulk modulus of 59.7 GPa. Each 1% of volume changes a by 0.34% and c by 0.32%.", "The r²SCAN gap changes by +129 meV when squeezed and by −130 meV when stretched, so dE/d ln V is −6.48 eV and dE/dP is 108.6 meV per GPa.", "The gap stays direct, so the least direct gap has nearly the same slope.", "The remaining notes are on the crystal's structure and ground state.", "At its size, the gap in r²SCAN is typically 20 to 40% too narrow, by our tests, and can be under half the real one."]}, "run_times": {"this_property": ["r²SCAN relaxation in a fixed cell, 5 runs (8 atoms, 200 k-points): from 26 s (1 step) to 39 s (2 steps) on 4 vCPUs (Intel Xeon), summing to 2.9 min.", "r²SCAN single point with band energies, 3 runs (8 atoms, 147 k-points, bands at 37 k-points): 10 s each on 4 vCPUs (AMD EPYC), summing to 30 s.", "Together these used 14 vCPU-minutes."]}}